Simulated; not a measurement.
{"formula": "K4Ge(P2S6)2", "space_group": "C2/c", "property": "effective masses", "method": {"name": "r²SCAN+rVV10 without spin–orbit coupling or phonons, as the bare bands' conductivity masses, averaged over each edge's carriers at 300 K", "program": "The DFT code and BoltzTraP2 26.3.1", "known_error": "We have no test on bands as narrow as its holes', whose masses depend strongly on the functional, and whose real carriers often hop as small polarons, while in our tests the electrons' masses of 12 semiconductors were 8% off HSE06's."}, "notes": ["A carrier's mass is the harmonic mean over directions.", "The distance to the next band is the least at one k-point, among the states within 0.1 eV of the edge.", "Coordinates of k are in the reciprocal axes of the conventional cell.", "The remaining notes are on the crystal's structure and ground state.", "The gap in r²SCAN+rVV10 is typically 20 to 30% too narrow, by our tests."], "values": {"electron_mass_mₑ": 2.9, "electron_masses_by_direction_mₑ": {"at 5° from [101]": 1.8, "at 25° from a": 3.5, "along b": 5.5}, "electron_density_of_states_mass_mₑ": 3.4, "effective_density_of_conduction_states_at_300_K_per_cm3": 1.6e+20, "conduction_bottom_at": "near k = (0, 0.18, 0)", "distance_to_the_next_conduction_band_eV": 0.0, "hole_mass_mₑ": 3.3, "hole_masses_by_direction_mₑ": {"at 2° from [10−1]": 1.9, "at 27° from the normal to the bc plane": 4.3, "along b": 7.3}, "hole_density_of_states_mass_mₑ": 4.6, "effective_density_of_valence_states_at_300_K_per_cm3": 2.5e+20, "valence_top_at": "near k = (0.38, 0, −0.61)", "distance_to_the_next_valence_band_eV": 0.0}, "structure": {"cell": {"a": 11.992, "b": 7.764, "c": 23.176, "beta": 99.81}, "sites": [["K", "8f", 0.0972, 0.0883, 0.1857], ["K", "8f", 0.1845, 0.4766, 0.545], ["Ge", "4e", 0, 0.541, 0.25], ["P", "8f", 0.0963, 0.2844, 0.8748], ["P", "8f", 0.1494, 0.437, 0.3839], ["S", "8f", 0.0409, 0.2999, 0.4199], ["S", "8f", 0.0678, 0.323, 0.6789], ["S", "8f", 0.0789, 0.2067, 0.9532], ["S", "8f", 0.1444, 0.3748, 0.2918], ["S", "8f", 0.1915, 0.1484, 0.8289], ["S", "8f", 0.1906, 0.0686, 0.5777]], "relaxed_in": "r²SCAN+rVV10", "starting_structure": "a measured one from the Crystallography Open Database"}, "ground_state": {"method": "r²SCAN+rVV10", "program": "dft", "energy_above_hull_meV_per_atom": 0, "magnetic_order": "none"}, "run_times": {"this_property": ["r²SCAN+rVV10 single point with band energies, 7 runs (42 atoms, 12 k-points): from 13 s (bands at 2 k-points) to 2.3 min (bands at 320 k-points) on 16 vCPUs (AMD EPYC), summing to 8.4 min.", "BoltzTraP2, band interpolation and Boltzmann transport (42 atoms, 14 bands, 443 irreducible k-points): 10 s on 4 vCPUs (AMD EPYC).", "Together these used 2.2 vCPU-hours."]}}